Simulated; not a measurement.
{"formula": "LiScNpS4", "space_group": "Imma", "property": "refractive index and optical absorption", "method": {"name": "r²SCAN by independent particles, moved to HSE06's gap, without excitons, local fields, phonons or spin–orbit coupling", "program": "dft", "known_error": "We have no test on magnets, and in our tests on 54 other crystals with direct gaps over 1.2 eV, it missed the refractive index measured below the gap by 3% on average."}, "notes": ["Spin–orbit coupling, which is left out, splits a partly filled f shell, and may change the gap and this spectrum markedly.", "The onsets share the error of HSE06's gap. We have no test on such magnets, and in our tests on four magnetic dioxides of actinides HSE06 missed the measured gap by 0.3 eV on average.", "The remaining notes are on the crystal's structure and ground state.", "A partly filled 5f shell has several states in r²SCAN, and a calculation can end in one that is up to 0.1 eV per atom above the lowest, with another gap and another ranking of the magnetic orders.", "The ground state's moments on neptunium are the spins alone, without the orbital moments that spin–orbit coupling brings. The real moments on neptunium, and their order, may be quite different, or they may vanish.", "r²SCAN puts the filled 5f levels of neptunium too high and the empty ones too low, so the real gap may be much wider than r²SCAN's.", "With spin–orbit coupling a gap in r²SCAN is usually too narrow, so it needn't be nearer the real one than the gap without.", "r²SCAN can choose the wrong magnetic order, or give one to a crystal that really has none."], "caution": "Some of these results are doubtful; see the notes after them.", "structure": {"cell": {"a": 7.513, "b": 8.025, "c": 10.819}, "sites": [["Li", "4e", 0, 0.25, 0.6361], ["Sc", "4c", 0.25, 0.25, 0.25], ["Np", "4a", 0, 0, 0], ["S", "8h", 0, 0.026, 0.2468], ["S", "8i", 0.2412, 0.25, 0.0097]], "relaxed_in": "r²SCAN", "starting_structure": "a calculated one from the Alexandria database"}, "values": {"refractive_index_at_long_wavelengths": 2.32, "electronic_permittivity": 5.38, "refractive_index_at_589_nm": 2.46, "refractive_index_at_589_nm_by_polarisation": {"along a": 2.4, "along b": 2.51, "along c": 2.47}, "birefringence_at_long_wavelengths": 0.081, "birefringence_at_589_nm": 0.112, "abbe_number": null, "onset_of_direct_absorption_at_1_per_μm_eV": 2.83, "onset_above_band_gap_eV": 0.31, "onset_of_direct_absorption_at_10_per_μm_eV": 3.47, "direct_absorption_at_589_nm_per_μm": 0, "efficiency_of_an_ideal_solar_cell_0.5_μm_thick_by_direct_absorption_percent": 6.8}, "ground_state": {"method": "r²SCAN", "program": "dft", "energy_above_hull_meV_per_atom": 29, "magnetic_order": "antiferromagnetic"}, "notes_on_the_results": {"notes": ["Every transition is moved up by 1.43 eV, which makes the least direct gap 2.69 eV, as in HSE06. The band gap in HSE06 is 2.52 eV, and without phonons nothing is absorbed between the two.", "The transition across r²SCAN's least direct gap is forbidden or nearly so: its Kane energy 2|p|²/m is under 0.01 eV. The first transition at that point whose mean Kane energy is 1 eV or more lies 1.90 eV higher.", "Some polarisation reaches 1 per μm at 2.73 eV, and at 3.05 eV all of them do, a spread of 0.32 eV. By axis, it is first reached at 2.97 eV along a, 2.73 eV along b and 2.87 eV along c.", "Up to 10 eV, the mean ε₂, smoothed by 0.1 eV, has peaks of 5.8 at 5.4 eV, 5.7 at 7.0 eV and 5.5 at 8.0 eV.", "The mean index rises by 0.1376 from 656 to 486 nm, for an Abbe number of 10.6, which doesn't count, since the crystal absorbs at or near those wavelengths.", "Sunlight (AM1.5G) offers 5.9 mA/cm² above the band gap of 2.52 eV, of which a film 500 nm thick on a mirror, with no reflection at its front, absorbs 3.4 by direct transitions. With only the radiative loss of a perfect absorber with that gap, a film's efficiency would be 6.8%. That is as uncertain as the absorption near the edge.", "The shift exceeds the gap that it corrects, so the strength of the absorption near the edge is uncertain. Where that absorption is strong, the index is uncertain too, even at long wavelengths. In a magnet one shift for all transitions is crude, and those within an ion's own shell, which colour many such crystals, are missing. With Np, spin–orbit coupling could lower the edge by anything from almost nothing to about 1.2 eV, and no value from this spectrum is corrected for that. If p, d or f levels of Np form a band edge, spin–orbit coupling mixes them, which can brighten a weak or forbidden transition, though not one that parity forbids, and can shrink the spread between polarisations. r²SCAN misplaces the f levels of Np, so the transitions from or to them are unreliable.", "The order of its spins splits polarisations that the given structure makes alike, so the spread of the onsets is unsure, and the birefringence may owe something to that order."]}, "run_times": {"this_property": ["HSE06 single point with band energies, 2 runs (28 atoms, 15 k-points, bands at 5 k-points, spin-polarised): 13 to 19 min each on 32 vCPUs (AMD EPYC).", "PBEsol+U single point, 2 runs (28 atoms, 4 k-points, spin-polarised): 10 s to 2.0 min each on 4 vCPUs (AMD EPYC).", "PBEsol+U search for the lowest filling of the orbitals (28 atoms, 4 k-points, spin-polarised, light settings): 1.9 min on 4 vCPUs (AMD EPYC).", "r²SCAN single point with independent-particle optics, 2 runs (28 atoms, 64 k-points, spin-polarised): 2.8 min (1 k-point for the optics, 109 empty bands) and 21 min (189 empty bands, k·p interpolation between the k-points) on 16 vCPUs.", "Together these used 24 vCPU-hours."]}}